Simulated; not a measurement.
{"material": "amorphous SiO₂/largely crystalline HfO₂ with an oxide layer of P, at 3.6×10¹⁴ cations/cm²", "family": "thinner and thicker dipole layers between amorphous silica and largely crystalline hafnia", "design": {"dopant": "P", "codopant": null, "share": 50, "cations": 4}, "added_cations_1e14_per_cm2": {"P": 3.63}, "method": "Learned potentials made this structure. NEP89 quenched the two films, and PET-MAD relaxed them, and then, with every mass set to 25 u, melted the middle of the stack at 5000 K, held it at 3200 K for 4.5 ps, cooled it to 1400 K in 9 ps and then to 100 K, and relaxed it. r²SCAN at 500 eV (PAW, Γ point, dipole correction) then relaxed it for up to 12 steps, towards 0.12 eV/Å. Atoms tagged 0 stayed where the potentials put them, and those tagged 2 moved as one body. The undoped stacks' and crystalline oxides' values were calculated beforehand in the DFT code, with the same PAW files. A threshold shift is the vacuum step of a blank, which is the same stack with a layer of HfO₂, less this stack's. In trials with P alone, at eight cations a cell, no chain of bonds joined the silica to the hafnia in 3 of 16 cells. The shift of such a cell is that of two separate faces with the oxide between them, and not of a bonded gate stack. The blank's layer has as many cations as this one. What HSE06 adds to the blank is taken from a blank with eight. No cell was tested for whether bonds still join the silica to the hafnia.", "check_against_measurements": "At this dose the method failed its check. With La, Al and Y, mean shifts from the blank were 0.165 V off, where predicting no shift gives 0.166, though the three came out in the measured order. From the stack with no layer, which wasn't the check's zero, they were 0.05 V off. The measured values were interpolated or scaled from other doses, and the other elements and quantities are unchecked at this one. No measured shift was compared for P.", "limits": "There is no silicon channel, gate metal or fixed charge, and the layer was put at the interface by hand. The potentials have no explicit long-range electrostatics. PET-MAD's energies favour large dipoles more than r²SCAN's do, so it probably exaggerates differences between layers. The slab's free faces can set its gap. The melt's height is fixed by an assumed volume for each oxide, which the added thickness mostly repeats.", "note": "This is one small glass. Its step scatters from glass to glass by 0.6 to 1.2 V, depending on the layer, so only the mean of many is a prediction. A state's shares are as the DFT code divides it among the atoms, and another division would give other shares.", "zero_of_the_shifts": "The blank only adds HfO₂ to HfO₂, which should shift nothing, yet its vacuum step lies 0.21 ± 0.05 V from that of the stack with no layer, for an unknown cause. So the zero of these shifts is unsure by about that much, and those from the blank were mostly more negative than the measured ones.", "threshold_shift_of_all_cells_V": {"mean": -0.43, "standard_error": 0.091, "cells": 123, "mean_from_the_stack_with_no_layer": -0.207}, "r2SCAN": {"vacuum_step_hafnia_less_silica_eV": -0.153, "slab_gap_eV": 4.166, "highest_filled_state_shares": {"O": 0.95, "Si": 0.0, "Hf": 0.05, "P": 0.0}, "lowest_empty_state_shares": {"O": 0.63, "Si": 0.35, "Hf": 0.02, "P": 0.0}, "threshold_shift_V": -1.228, "largest_force_left_eV_per_angstrom": 0.105, "dopants": {"P": {"effective_coordination_number": 3.99, "oxygen_bond_angstrom": 1.538, "share_of_its_oxygens_on_Si": 0.25, "share_of_its_oxygens_on_Hf": 0.75}}, "Si_O_Si_bridges": 43, "oxygens_on_one_Si": 9, "O_O_bonds": 0}, "structure_from_the_learned_potentials": {"cell_angstrom": [10.5, 10.5, 29.0], "elements": "O O Si O O O O O O O Si O O O Si Si O O Si Si O O Si Si O O Si O Si Si O Si Si Si Si Si O Si Si O Si O Si O O O O O Si O O O O O O Si O O O O O O O Si O O Si O O O O O Hf O O Hf O O O O O Hf Hf Hf O Hf O O O O Hf O O O Hf O O Hf Hf O O O O O O O Hf O O O Hf Hf Hf O O O O O O O O Hf O O O Hf Hf Hf O Hf O Hf O O Hf O O O O Hf Hf Hf O O O P O P O O O O O P O O O P", "tags": "01011101001011010000100101111100011100000000010100001111011111011111100021121221221111222221221111221121121221112112212122112112122221121122122111111111111111", "positions_angstrom": [[8.918, 8.432, 8.65], [5.175, 8.655, 12.123], [9.775, 1.052, 7.416], [7.732, 10.037, 10.434], [9.918, 8.634, 11.063], [3.271, 10.222, 12.652], [4.837, 8.443, 8.247], [10.252, 6.679, 12.836], [6.283, 1.078, 8.863], [0.777, 1.049, 6.828], [5.489, 7.672, 13.365], [5.702, 6.305, 5.819], [1.756, 1.279, 13.91], [5.066, 6.72, 10.268], [7.134, 6.383, 6.691], [2.068, 10.211, 13.705], [3.78, 4.45, 5.564], [2.109, 9.531, 5.704], [1.842, 8.138, 6.545], [5.511, 2.351, 8.218], [8.79, 8.759, 13.33], [2.535, 3.349, 7.518], [4.111, 5.93, 6.215], [7.93, 3.839, 10.673], [6.579, 3.515, 7.995], [0.926, 9.13, 13.276], [0.437, 1.379, 10.218], [3.072, 5.508, 12.584], [10.188, 8.28, 12.62], [8.521, 8.628, 10.198], [4.159, 5.885, 7.839], [8.142, 3.76, 7.717], [2.794, 3.078, 9.087], [2.761, 2.548, 13.752], [2.327, 4.37, 11.708], [9.972, 5.055, 12.818], [8.94, 2.442, 7.116], [2.239, 0.499, 6.402], [9.228, 8.556, 7.059], [8.087, 7.658, 6.289], [5.133, 6.892, 8.682], [8.111, 5.044, 6.692], [3.501, 2.99, 6.253], [4.367, 2.756, 9.286], [4.866, 2.257, 6.743], [0.068, 1.251, 11.679], [2.849, 6.98, 5.896], [6.61, 4.768, 10.679], [3.508, 9.333, 8.577], [3.264, 0.193, 7.683], [6.653, 6.576, 8.234], [2.259, 8.384, 8.114], [7.636, 7.36, 10.705], [0.762, 4.43, 12.104], [2.866, 2.903, 12.173], [4.387, 9.928, 11.538], [0.204, 7.961, 6.602], [2.462, 4.345, 10.073], [7.538, 2.26, 10.848], [6.229, 6.403, 12.678], [5.491, 0.596, 11.33], [2.029, 6.708, 15.801], [8.663, 4.085, 9.228], [6.804, 0.866, 10.4], [3.566, 9.68, 10.15], [8.782, 4.482, 11.878], [6.433, 6.321, 11.075], [1.81, 1.868, 9.569], [2.241, 3.796, 14.605], [9.102, 10.183, 6.807], [2.8, 1.732, 5.471], [9.939, 0.973, 9.036], [10.245, 7.988, 23.102], [4.969, 0.019, 19.83], [8.566, 7.557, 15.528], [6.744, 2.74, 23.105], [1.589, 5.445, 19.957], [1.498, 4.034, 23.477], [3.245, 1.265, 21.715], [7.215, 7.23, 18.617], [10.243, 9.24, 21.519], [3.245, 2.739, 23.103], [5.325, 1.492, 18.322], [10.201, 9.502, 19.348], [8.354, 10.047, 19.953], [8.91, 7.113, 17.591], [8.495, 1.595, 23.529], [3.245, 6.516, 21.717], [6.746, 6.515, 21.717], [8.493, 9.284, 23.477], [8.495, 5.403, 22.004], [8.57, 5.095, 19.819], [10.246, 6.518, 21.713], [1.494, 1.593, 23.527], [0.517, 2.056, 17.405], [6.803, 3.126, 14.926], [6.597, 10.367, 17.839], [10.464, 4.595, 19.255], [3.245, 7.989, 23.104], [4.994, 1.593, 23.528], [3.59, 10.242, 17.549], [7.786, 5.212, 17.078], [10.244, 1.266, 21.716], [6.737, 2.893, 18.513], [2.346, 1.627, 16.455], [4.995, 6.843, 23.529], [3.235, 5.576, 14.593], [6.744, 9.239, 21.52], [10.244, 3.99, 21.522], [4.306, 7.241, 14.308], [6.572, 8.98, 19.443], [8.376, 0.367, 17.083], [6.746, 7.988, 23.104], [1.558, 10.157, 19.893], [9.754, 1.0, 18.46], [4.991, 4.034, 23.477], [8.491, 4.035, 23.479], [1.054, 10.258, 17.178], [6.745, 1.266, 21.717], [3.824, 2.476, 18.973], [8.497, 6.843, 23.529], [4.995, 0.153, 22.004], [9.932, 7.568, 19.233], [9.911, 3.783, 17.439], [3.244, 3.989, 21.519], [3.188, 4.23, 19.394], [6.835, 4.832, 18.916], [1.494, 0.154, 22.002], [5.0, 5.101, 19.732], [4.994, 5.404, 22.005], [4.994, 9.283, 23.477], [8.493, 0.154, 22.004], [6.744, 3.988, 21.521], [4.849, 7.979, 19.529], [3.316, 9.14, 19.362], [1.493, 9.284, 23.475], [9.141, 9.126, 17.493], [4.768, 4.447, 15.407], [3.245, 9.238, 21.52], [10.245, 2.739, 23.105], [8.588, 3.798, 15.811], [1.494, 5.404, 22.005], [1.494, 6.843, 23.529], [6.549, 8.45, 14.34], [4.413, 2.328, 14.115], [1.906, 6.489, 17.322], [9.59, 4.6, 14.335], [5.293, 3.014, 15.217], [2.64, 9.841, 15.239], [1.255, 3.061, 18.996], [2.843, 5.298, 17.634], [2.268, 7.732, 18.148], [8.082, 10.079, 15.249], [2.42, 0.096, 16.596], [0.42, 6.05, 17.556], [9.298, 1.892, 16.028], [5.146, 2.076, 16.407], [8.029, 8.684, 14.671]]}, "structure_after_r2SCAN": {"cell_angstrom": [10.5, 10.5, 29.0], "elements": "O O Si O O O O O O O Si O O O Si Si O O Si Si O O Si Si O O Si O Si Si O Si Si Si Si Si O Si Si O Si O Si O O O O O Si O O O O O O Si O O O O O O O Si O O Si O O O O O Hf O O Hf O O O O O Hf Hf Hf O Hf O O O O Hf O O O Hf O O Hf Hf O O O O O O O Hf O O O Hf Hf Hf O O O O O O O O Hf O O O Hf Hf Hf O Hf O Hf O O Hf O O O O Hf Hf Hf O O O P O P O O O O O P O O O P", "tags": "01011101001011010000100101111100011100000000010100001111011111011111100021121221221111222221221111221121121221112112212122112112122221121122122111111111111111", "positions_angstrom": [[8.918, 8.432, 8.65], [5.136, 8.642, 12.127], [9.775, 1.052, 7.416], [7.726, 10.012, 10.427], [9.895, 8.526, 11.039], [3.225, 10.235, 12.623], [4.837, 8.443, 8.247], [10.267, 6.609, 12.83], [6.283, 1.078, 8.863], [0.777, 1.049, 6.828], [5.435, 7.635, 13.356], [5.702, 6.305, 5.819], [1.657, 1.292, 13.837], [5.031, 6.708, 10.26], [7.134, 6.383, 6.691], [1.975, 10.221, 13.627], [3.78, 4.45, 5.564], [2.109, 9.531, 5.704], [1.842, 8.138, 6.545], [5.511, 2.351, 8.218], [8.746, 8.666, 13.278], [2.535, 3.349, 7.518], [4.111, 5.93, 6.215], [7.893, 3.831, 10.655], [6.579, 3.515, 7.995], [0.894, 9.051, 13.268], [0.546, 1.168, 10.176], [2.912, 5.54, 12.544], [10.17, 8.207, 12.6], [8.499, 8.588, 10.2], [4.159, 5.885, 7.839], [8.142, 3.76, 7.717], [2.794, 3.078, 9.087], [2.676, 2.547, 13.702], [2.233, 4.362, 11.674], [9.92, 5.002, 12.809], [8.94, 2.442, 7.116], [2.239, 0.499, 6.402], [9.228, 8.556, 7.059], [8.087, 7.658, 6.289], [5.133, 6.892, 8.682], [8.111, 5.044, 6.692], [3.501, 2.99, 6.253], [4.367, 2.756, 9.286], [4.866, 2.257, 6.743], [0.339, 0.706, 11.6], [2.849, 6.98, 5.896], [6.56, 4.741, 10.631], [3.508, 9.333, 8.577], [3.264, 0.193, 7.683], [6.653, 6.576, 8.234], [2.259, 8.384, 8.114], [7.59, 7.331, 10.687], [0.654, 4.314, 12.038], [2.817, 2.91, 12.124], [4.361, 9.923, 11.544], [0.204, 7.961, 6.602], [2.409, 4.345, 10.039], [7.549, 2.237, 10.84], [6.162, 6.36, 12.659], [5.483, 0.576, 11.323], [1.875, 6.719, 15.749], [8.663, 4.085, 9.228], [6.799, 0.844, 10.402], [3.558, 9.68, 10.142], [8.696, 4.495, 11.875], [6.392, 6.288, 11.064], [1.835, 1.843, 9.545], [2.144, 3.809, 14.529], [9.102, 10.183, 6.807], [2.8, 1.732, 5.471], [9.939, 0.973, 9.036], [10.069, 7.979, 23.048], [4.807, 0.017, 19.776], [8.55, 7.495, 15.487], [6.568, 2.732, 23.051], [1.419, 5.426, 19.901], [1.322, 4.025, 23.422], [3.069, 1.256, 21.661], [7.045, 7.213, 18.581], [10.067, 9.231, 21.465], [3.069, 2.73, 23.049], [5.177, 1.492, 18.28], [10.027, 9.473, 19.319], [8.177, 10.043, 19.892], [8.76, 7.083, 17.584], [8.319, 1.586, 23.475], [3.069, 6.507, 21.663], [6.57, 6.506, 21.662], [8.317, 9.275, 23.423], [8.319, 5.394, 21.95], [8.403, 5.092, 19.759], [10.07, 6.509, 21.659], [1.318, 1.584, 23.473], [0.364, 2.027, 17.365], [6.676, 3.129, 14.881], [6.44, 10.361, 17.771], [10.3, 4.563, 19.221], [3.069, 7.98, 23.05], [4.818, 1.584, 23.474], [3.433, 10.256, 17.493], [7.622, 5.184, 17.031], [10.068, 1.258, 21.662], [6.59, 2.883, 18.477], [2.206, 1.653, 16.397], [4.819, 6.834, 23.475], [3.097, 5.599, 14.563], [6.568, 9.23, 21.466], [10.068, 3.981, 21.468], [4.231, 7.219, 14.278], [6.394, 8.97, 19.388], [8.233, 0.326, 17.039], [6.57, 7.979, 23.05], [1.384, 10.15, 19.83], [9.615, 0.958, 18.411], [4.815, 4.025, 23.423], [8.315, 4.026, 23.425], [0.902, 10.269, 17.06], [6.569, 1.257, 21.663], [3.677, 2.462, 18.938], [8.321, 6.834, 23.475], [4.819, 0.144, 21.95], [9.776, 7.531, 19.214], [9.752, 3.76, 17.406], [3.068, 3.98, 21.465], [3.027, 4.214, 19.346], [6.665, 4.828, 18.875], [1.318, 0.145, 21.947], [4.826, 5.096, 19.681], [4.818, 5.395, 21.95], [4.818, 9.274, 23.423], [8.317, 0.145, 21.95], [6.568, 3.979, 21.467], [4.669, 7.985, 19.468], [3.141, 9.146, 19.302], [1.317, 9.275, 23.421], [8.984, 9.084, 17.471], [4.643, 4.468, 15.34], [3.069, 9.229, 21.466], [10.069, 2.73, 23.051], [8.462, 3.786, 15.783], [1.318, 5.395, 21.95], [1.318, 6.834, 23.475], [6.517, 8.37, 14.333], [4.315, 2.322, 14.072], [1.741, 6.489, 17.271], [9.523, 4.547, 14.316], [5.17, 3.034, 15.178], [2.549, 9.879, 15.169], [1.105, 3.042, 18.944], [2.691, 5.308, 17.58], [2.086, 7.738, 18.088], [8.059, 10.016, 15.192], [2.284, 0.118, 16.52], [0.265, 6.03, 17.5], [9.134, 1.873, 16.0], [5.002, 2.124, 16.38], [8.004, 8.614, 14.634]]}, "run_times": ["melt and quench of 2 cells with the learned potential PET-MAD, 64 runs (158 atoms): 2,179 to 6,415 s each on 4 vCPUs (AMD EPYC, Intel Xeon).", "r²SCAN relaxation, 128 runs (158 atoms): 103 to 735 s each on 16 vCPUs (AMD EPYC, Intel Xeon).", "HSE06 single point, 4 runs (158 atoms): 361 to 470 s each on 16 vCPUs (AMD EPYC)."]}